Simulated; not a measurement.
{"formula": "YPd2Al", "space_group": "P6_3/mmc", "property": "surface energy and work function", "of": {"face": "(1 0 -1 0)", "termination": "half a plane of Al, with YPd2 at 1.26 Å beneath it as cut"}, "method": {"name": "r²SCAN on a slab", "program": "dft", "known_error": "In our r²SCAN tests, work functions were 0.2 eV too low on average and up to 0.7 (37 faces of 16 crystals), and five elements' mean surface energies within 21% of measurement; compounds' are untested."}, "notes": ["The surface stress is rough: in our test on one face of a metal, it went from 0.8 to 1.9 N/m with the mesh and the thickness.", "The cut leaves half of one plane on each side, and a face that ends in a whole plane can have very different values.", "The cut breaks 15.1 Pd–Al (2.61 Å), 15.1 Y–Al (3.40 Å), 10.1 Y–Pd (2.96 Å) and 5.0 Pd–Pd (2.88 Å) bonds per nm², for the two new faces together.", "The slab is bare and stoichiometric. A learned potential (PET-OMat) chose its cut and starting positions, from which r²SCAN relaxed it. A reconstruction may have been missed, and no other thickness was tried."], "caution": "The crystal's structure or ground state is in some doubt; see the notes after the results.", "values": {"surface_energy_J_per_m2": 1.56, "work_function_eV": 3.76, "tensile_surface_stress_averaged_over_directions_N_per_m": 0.8, "outer_atoms_move_out_from_slab_middle_A": {"Al": -0.21}}, "structure": {"cell": {"a": 4.345, "c": 9.15}, "sites": [["Y", "2c", "1/3", "2/3", 0.25], ["Pd", "4f", "1/3", "2/3", 0.5777], ["Al", "2a", 0, 0, 0]], "relaxed_in": "r²SCAN", "starting_structure": "a calculated one from the Materials Project", "slab": {"atoms": 24, "thickness_A": 11.3, "surface_cell": {"a": 4.35, "b": 9.15, "gamma": 90.0}}}, "ground_state": {"method": "r²SCAN", "program": "dft", "energy_above_hull_meV_per_atom": 0, "magnetic_order": "none"}, "notes_on_the_results": {"notes": ["Another cut of this face gives 1.55 J/m², as the mean of its two sides.", "The remaining notes are on the crystal's structure and ground state.", "Learned potentials relaxed some other structures of this formula and put them higher, and DFT didn't calculate them, so one may still be lower."]}, "run_times": {"this_property": ["The learned potential PET-OMat, first guess at the structure, which DFT may not use (8 atoms): 7 s on 4 vCPUs (Intel Xeon).", "The learned potential PET-OMat, screening and relaxations of candidate slabs, 3 runs (at most 112 atoms): from 41 s (1 face) to 3.4 min (13 faces) on 16 vCPUs (AMD EPYC), summing to 4.8 min.", "r²SCAN relaxation in a fixed cell, 5 runs (cell with vacuum): from 19 s (16 atoms, 81 k-points, 5 steps) to 74 s (48 atoms, 18 k-points, 6 steps) on 16 vCPUs (AMD EPYC), summing to 3.6 min.", "r²SCAN single point, 6 runs: from 19 s (16 atoms, 169 k-points, cell with vacuum) to 77 s (24 atoms, 78 k-points, cell with vacuum) on 16 vCPUs (AMD EPYC), summing to 4.9 min.", "r²SCAN single point, 3 runs (8 atoms): from 21 s (1,352 k-points) to 2.3 min (1,482 k-points) on 4 vCPUs (AMD EPYC), summing to 3.7 min.", "Together these used 3.8 vCPU-hours.", "These runs were for 5 cuts of its faces together."]}}